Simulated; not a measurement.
{"formula": "Mg2ZrIn4Sn", "space_group": "I4/mmm", "property": "Bader charges", "method": {"name": "r²SCAN, with Bader's analysis of the density", "program": "our DFT code", "known_error": "In our tests on over 100 crystals, our DFT code's and VASP's mean charges of an element differed by 0.01 e in the median, and by about 0.3 e at most, in perchlorates, where our DFT code's match a calculation with all the electrons."}, "notes": ["A Bader charge is not an oxidation state: in a salt it's usually smaller, and in an alloy it also counts how the atoms share the space.", "Our own script averages the atoms' charges, and gives any maximum of the density on a bond between two like atoms of a non-metal or metalloid to those atoms.", "Electrons between the atoms, as in an electride, count as an atom's unless the density has a maximum there.", "The values leave out spin–orbit coupling."], "values": {"mean_charges_e": {"Mg": 1.46, "Zr": 0.77, "In": -0.8, "Sn": -0.48}, "mean_basin_volumes_Å3": {"Mg": 7.7, "Zr": 21.9, "In": 29.6, "Sn": 28.8}}, "structure": {"cell": {"a": 6.453, "c": 8.866}, "sites": [["Mg", "4c", 0, 0.5, 0], ["Zr", "2a", 0, 0, 0], ["In", "8f", 0.25, 0.25, 0.25], ["Sn", "2b", 0, 0, 0.5]], "relaxed_in": "r²SCAN", "starting_structure": "a calculated one from the Alexandria database"}, "ground_state": {"method": "r²SCAN", "program": "our DFT code", "energy_above_hull_meV_per_atom": 140, "magnetic_order": "none"}, "run_times": {"this_property": ["Our DFT code, r²SCAN single point with Bader charges (8 atoms, 8×8×8 k-mesh): 21 s on 4 vCPUs (Intel Xeon)."]}}